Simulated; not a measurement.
{"formula": "SrAgScTe3", "space_group": "C2/m", "property": "spin–orbit splittings at the band edges", "method": {"name": "r²SCAN with spin–orbit coupling", "program": "dft", "known_error": "In our tests on 11 semiconductors with no atom heavier than tellurium, r²SCAN's split-off energies were typically 5% under the measured ones (in Carrier and Wei, arXiv:cond-mat/0403409), while its gaps are usually too narrow, and its spin splittings have had only one test against measurement (Sakano et al., arXiv:1205.3005)."}, "notes": ["The bands, and so the gap, were made self-consistent with spin–orbit coupling, with no atom moved.", "The crystal has an inversion, which with time reversal keeps every level twofold, so no band's spins are split.", "Coordinates of k are in the reciprocal axes of the conventional cell.", "The remaining notes are on the crystal's structure and ground state.", "r²SCAN+rVV10 puts Cu's and Ag's filled d levels too high, so such a compound's gap is typically 0.6 to 1.1 eV too narrow, and can close.", "With spin–orbit coupling a gap in r²SCAN+rVV10 is usually too narrow, so it needn't be nearer the real one than the gap without."], "caution": "Some of these results are doubtful; see the notes after them.", "values": {"r²SCAN_gap_without_the_coupling_eV": 0.44, "r²SCAN_gap_with_the_coupling_eV": 0.33, "valence_top_at": "Γ", "conduction_bottom_at": "zone-boundary point k = (1, 0, 0)", "valence_spin_splitting_meV": 0, "valence_spin_splitting_coefficient_α_eV_Å": 0, "conduction_spin_splitting_meV": 0, "conduction_spin_splitting_coefficient_α_eV_Å": 0}, "structure": {"cell": {"a": 19.063, "b": 4.287, "c": 8.899, "beta": 102.07}, "sites": [["Ag", "4i", 0.0364, 0, 0.7107], ["Sr", "4i", 0.369, 0, 0.9276], ["Sc", "4i", 0.3352, 0, 0.4137], ["Te", "2a", 0, 0, 0], ["Te", "2d", 0, 0.5, 0.5], ["Te", "4i", 0.1754, 0, 0.3678], ["Te", "4i", 0.1853, 0, 0.8206]], "relaxed_in": "r²SCAN+rVV10", "starting_structure": "a calculated one from the Open Quantum Materials Database"}, "ground_state": {"method": "r²SCAN+rVV10", "program": "dft", "energy_above_hull_meV_per_atom": 56, "magnetic_order": "none"}, "notes_on_the_results": {"notes": ["Without the coupling, the valence edge at Γ has three levels within 574 meV. With it, the second pair of levels there lies 303 meV lower than the first, and the third 740 meV lower. The closest fit to one threefold level has a split-off energy of 420 meV. That doesn't count as a value, since levels so far apart may be unrelated, and fit by chance.", "Without the coupling, the conduction edge isn't a threefold level that lies clear of the other bands, so it gets no split-off energy.", "The remaining notes are on the crystal's structure and ground state.", "The crystal lies 56 meV per atom above another structure of this formula, one from OQMD in space group Pnma."]}, "run_times": {"this_property": ["r²SCAN single point, 2 runs (12 atoms): 18 s (36 k-points) and 32 s (120 k-points) on 4 vCPUs (Intel Xeon).", "r²SCAN single point with band energies (12 atoms, 80 k-points, bands at 146 k-points): 52 s on 16 vCPUs (Intel Xeon).", "r²SCAN single point with band energies, 2 runs (12 atoms, 80 k-points): 27 s (bands at 11 k-points) and 29 s (bands at 22 k-points) on 4 vCPUs (Intel Xeon).", "r²SCAN+SOC single point with band energies (12 atoms, 60 k-points, with a search for the band edges over many further k-points): 31 s on 16 vCPUs (Intel Xeon).", "Together these used 29 vCPU-minutes."]}}